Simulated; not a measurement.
{"formula": "NbMnPd6", "space_group": "P4/mmm", "property": "magnetic moments under pressure", "method": {"name": "r²SCAN, from cells of slightly less and more volume with the shape and atoms relaxed, at 0 K", "program": "dft", "known_error": "In our tests of r²SCAN on three strongly magnetic metals, the net moment's fall with pressure was within 12% of the measured one in two of them, but three times too small in YFe₂, and in 29 crystals whose d ln m/d ln V was 1 or more, another meta-GGA found no magnetic order in half, and typically differed by a factor of two in the rest."}, "notes": ["The remaining notes are on the crystal's structure and ground state.", "r²SCAN can give a metal moments that are too large, or that the real one lacks, and can choose the wrong order."], "caution": "The crystal's structure or ground state is in some doubt; see the notes after the results.", "structure": {"cell": {"a": 5.56, "c": 3.901}, "sites": [["Nb", "1a", 0, 0, 0], ["Mn", "1c", 0.5, 0.5, 0], ["Pd", "2f", 0, 0.5, 0], ["Pd", "4k", 0.2469, 0.2469, 0.5]], "relaxed_in": "r²SCAN", "starting_structure": "a guess, made by putting other elements into another crystal's structure, and relaxing or resizing it with learned potentials"}, "values": {"log_moment_slope_with_log_volume": 0.15, "hydrostatic_bulk_modulus_GPa": 186}, "ground_state": {"method": "r²SCAN", "program": "dft", "energy_above_hull_meV_per_atom": 0, "magnetic_order": "ferromagnetic", "kind_of_order_is_decided_in_this_method": false}, "notes_on_the_results": {"notes": ["With 2% less and more volume (steps of 0.02 in ln V), and the shape and atoms relaxed, in the same magnetic order, the pressure changes by +3.91 and −3.52 GPa, which is a bulk modulus of 186 GPa. Each 1% of volume changes a by 0.35% and c by 0.30%.", "The integral of the spin density's size, which is 0.63 μB per atom, changes by −0.32% when squeezed and by +0.30% when stretched, so d ln m/d ln V is 0.15. The net moment changes by −0.016 and +0.016 μB per formula unit.", "The remaining notes are on the crystal's structure and ground state.", "The magnetic order is undecided, since the lowest states are too close to rank with confidence."]}, "run_times": {"this_property": ["r²SCAN relaxation in a fixed cell, 7 runs (8 atoms, 784 k-points, spin-polarised): from 12 s (1 step) to 19 s (3 steps) on 16 vCPUs, summing to 1.7 min."]}}